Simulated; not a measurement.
{"formula": "TaSiP", "space_group": "P4/nmm", "property": "relaxed structure and formation energy", "method": {"name": "r²SCAN", "program": "dft", "known_error": "On compounds other than oxides and halides in our tests, it missed measured formation enthalpies by 0.06 eV per atom and volumes by 1.6% on average. Its competing phases and elements may have used any of our builds. Put on one zero, their energies agreed within 0.13 meV per atom in nine of ten, but about one magnetic run in fifty ended in another state."}, "notes": ["A learned potential took the relaxation's first steps, and DFT finished it. No distortion of lower symmetry was looked for, except any that an order of spins or orbitals brings, so the crystal may be unstable against one.", "The values with spin–orbit coupling rest on a further run, with no atom moved. All the others leave it out.", "The hull is built from a list of measured and predicted phases of these elements, in the same method. Most of those were relaxed by a learned potential and then loosely by DFT, which in a few left the potential's cell as it was.", "In our tests the cohesive energies of 22 transition metals missed by 0.4 eV per atom on average, and a compound carries its elements' errors in proportion.", "The states at the Fermi level are averaged over about 0.1 eV.", "The formation energy is relative to bcc Ta, diamond Si and black P (measured enthalpies usually start from red P or else from white P, which lies higher).", "Our list of phases has no other structure of this formula, so none was compared."], "values": {"formation_energy_eV_per_atom": -0.658, "energy_above_hull_meV_per_atom": 28, "cohesive_energy_eV_per_atom": 5.99, "band_gap_eV": 0.0, "states_at_fermi_level_per_eV_per_atom": 0.23, "unenhanced_sommerfeld_coefficient_mJ_per_K2_per_mol_of_atoms": 0.54, "density_g_per_cm3": 8.81, "volume_Å3_per_atom": 15.08, "magnetic_order": "none", "formation_energy_with_spin_orbit_eV_per_atom": -0.653, "band_gap_with_spin_orbit_eV": 0.0, "states_at_fermi_level_with_spin_orbit_per_eV_per_atom": 0.24, "dimensions_of_bonding": 3, "is_polar": false, "nearest_neighbours_Å": {"Si–Si": 2.42, "Ta–P": 2.62}, "neighbours": {"Ta": "5 P (4 at 2.62 and 1 at 2.64 Å), 4 Si at 2.67 Å and 4 Ta at 3.42 Å", "Si": "4 Si at 2.42 Å and 4 Ta at 2.67 Å", "P": "5 Ta (4 at 2.62 and 1 at 2.64 Å) [PTa₅ square pyramid]"}, "lowest_mixture_of_other_formulas": [{"formula": "TaP", "space_group": "I4_1md", "share_of_atoms": 0.667, "formation_energy_eV_per_atom": -1.028, "structure_is_from": "the Materials Project"}, {"formula": "Si", "share_of_atoms": 0.333}], "energy_above_that_mixture_meV_per_atom": 28}, "structure": {"origin_choice": 2, "cell": {"a": 3.425, "c": 7.713}, "sites": [["Ta", "2c", 0.25, 0.25, 0.2648], ["Si", "2a", 0.75, 0.25, 0], ["P", "2c", 0.25, 0.25, 0.6073]], "relaxed_in": "r²SCAN", "before_relaxation": {"source": "a calculated one from the Alexandria database", "space_group": "P4/nmm", "origin_choice": 2, "cell": {"a": 3.432, "c": 7.753}, "sites": [["Ta", "2c", 0.25, 0.25, 0.2646], ["Si", "2a", 0.75, 0.25, 0], ["P", "2c", 0.25, 0.25, 0.6068]]}}, "notes_on_the_results": {"notes": ["Through its 5 P, Ta shares edges with 8 Ta, and corners with 4 Ta (Ta–P–Ta 136°). That count leaves out Si.", "The relaxed crystal is itself among the listed phases, one built by analogy with a form of TaSiAs.", "No lower state came from starting with parallel spins.", "It has no gap, as the valence and conduction bands overlap, by at least 0.56 eV.", "With spin–orbit coupling it has no gap, as the valence and conduction bands overlap by at least 0.57 eV. Without it there is none, as they overlap by at least 0.56 eV. The two overlaps come from different k-points, so a change in them needn't all be the coupling's."]}, "run_times": {"relaxation_and_ground_state": ["The learned potential PET-MAD, first guess at the structure, which DFT may not use (6 atoms): 12 s on 4 vCPUs (AMD EPYC).", "r²SCAN single point, 5 runs (6 atoms): from 6 s (384 k-points, light settings) to 9 s (384 k-points, spin-polarised, light settings) on 4 vCPUs (AMD EPYC), summing to 40 s.", "r²SCAN relaxation (6 atoms, 432 k-points, 6 steps): 12 s on 4 vCPUs (AMD EPYC).", "r²SCAN single point with band energies, 3 runs (6 atoms, 486 k-points): from 6 s (bands at 32 k-points) to 14 s (bands at 234 k-points) on 4 vCPUs (AMD EPYC), summing to 27 s.", "r²SCAN single point with band energies (6 atoms, 486 k-points, bands at 695 k-points): 9 s on 16 vCPUs (AMD EPYC).", "r²SCAN single point with density of states (6 atoms, 216 k-points, 1,728-point k-mesh for the density of states): 9 s on 4 vCPUs (AMD EPYC).", "r²SCAN+SOC single point with density of states (6 atoms, 216 k-points, 1,728-point k-mesh for the density of states): 12 s on 16 vCPUs (AMD EPYC).", "r²SCAN+SOC single point with band energies (6 atoms, 216 k-points, bands at 14 k-points): 12 s on 4 vCPUs (AMD EPYC).", "Together these used 13 vCPU-minutes."]}}